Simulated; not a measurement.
{"formula": "Mg3Pt4In4", "space_group": "Immm", "property": "relaxed structure and formation energy", "method": {"name": "r²SCAN", "program": "our DFT code", "known_error": "On alloys and other crystals with few anions or none in our tests, it missed measured formation enthalpies by 0.05 eV per atom and volumes by 1.5% on average. Its competing phases and elements may have used any of our builds. Put on one zero, their energies agreed within 0.13 meV per atom in nine of ten, but about one magnetic run in fifty ended in another state."}, "notes": ["A learned potential took the relaxation's first steps, and DFT finished it. No distortion of lower symmetry was looked for, except any that an order of spins or orbitals brings, so the crystal may be unstable against one.", "The values with spin–orbit coupling rest on a further run, with no atom moved. All the others leave it out. In our tests on six compounds, our DFT code and VASP differed by 0.01 eV per atom on average in the coupling's effect on the formation energy.", "The hull is built from a list of measured and predicted phases of these elements, in the same method. Most of those were relaxed by a learned potential and then loosely by DFT, which in a few left the potential's cell as it was.", "In our tests the cohesive energies of 22 transition metals missed by 0.4 eV per atom on average, and a compound carries its elements' errors in proportion.", "The states at the Fermi level are averaged over about 0.1 eV.", "A label such as Mg1 counts that element's sites, in the structure's order.", "The formation energy is relative to hcp Mg, fcc Pt and tetragonal In.", "Our list of phases has no other structure of this formula, so none was compared."], "values": {"formation_energy_eV_per_atom": -0.616, "energy_above_hull_meV_per_atom": 96, "cohesive_energy_eV_per_atom": 4.02, "band_gap_eV": 0.0, "states_at_fermi_level_per_eV_per_atom": 0.36, "unenhanced_sommerfeld_coefficient_mJ_per_K2_per_mol_of_atoms": 0.86, "density_g_per_cm3": 10.5, "volume_Å3_per_atom": 18.87, "magnetic_order": "none", "formation_energy_with_spin_orbit_eV_per_atom": -0.59, "band_gap_with_spin_orbit_eV": 0.0, "states_at_fermi_level_with_spin_orbit_per_eV_per_atom": 0.38, "dimensions_of_bonding": 3, "is_polar": false, "nearest_neighbours_Å": {"Pt–In": 2.71, "Mg–Pt": 2.77}, "neighbours": {"Mg1": "4 Pt at 2.77 Å, 2 Mg at 3.14 Å and 8 In at 3.44 Å", "Mg2": "6 Pt (4 at 2.80 and 2 at 2.86 Å), 3 Mg (1 at 3.00 and 2 at 3.14 Å) and 4 In at 3.13 Å", "Pt1": "2 In at 2.71 Å, 6 Mg (2 at 2.77 and 4 at 2.80 Å) and 2 Pt at 3.14 Å", "Pt2": "6 In (4 at 2.77 and 2 at 2.78 Å), 2 Mg at 2.86 Å and 2 Pt at 3.14 Å", "In": "4 Pt (1 at 2.71, 2 at 2.77 and 1 at 2.78 Å), 4 Mg (2 at 3.13 and 2 at 3.44 Å) and 5 In (2 at 3.14, 1 at 3.18 and 2 at 3.42 Å)"}, "lowest_mixture_of_other_formulas": [{"formula": "MgPt3In5", "space_group": "C2/c", "share_of_atoms": 0.556, "formation_energy_eV_per_atom": -0.642, "structure_is_from": "Alexandria"}, {"formula": "MgPt", "space_group": "P4/mmm", "share_of_atoms": 0.269, "formation_energy_eV_per_atom": -0.912, "structure_is_by_analogy": true}, {"formula": "Mg7Pt4In5", "space_group": "P-6m2", "share_of_atoms": 0.174, "formation_energy_eV_per_atom": -0.631, "structure_is_from": "our own calculations"}], "energy_above_that_mixture_meV_per_atom": 96}, "structure": {"cell": {"a": 3.136, "b": 8.116, "c": 16.307}, "sites": [["Mg", "2a", 0, 0, 0], ["Mg", "4j", 0.5, 0, 0.4079], ["Pt", "4h", 0, 0.2183, 0.5], ["Pt", "4i", 0, 0, 0.2614], ["In", "8l", 0, 0.3041, 0.3393]], "relaxed_in": "r²SCAN", "before_relaxation": {"source": "a calculated one from the Alexandria database", "space_group": "Immm", "cell": {"a": 3.14, "b": 8.181, "c": 16.526}, "sites": [["Mg", "2a", 0, 0, 0], ["Mg", "4j", 0.5, 0, 0.4081], ["Pt", "4h", 0, 0.2183, 0.5], ["Pt", "4i", 0, 0, 0.2628], ["In", "8l", 0, 0.3043, 0.3397]]}}, "notes_on_the_results": {"notes": ["No lower state came from starting with parallel spins."]}, "run_times": {"relaxation_and_ground_state": ["The learned potential PET-MAD, first guess at the structure, which DFT may not use (11 atoms): 15 s on 4 vCPUs (AMD EPYC).", "Our DFT code, r²SCAN single point, 4 runs (11 atoms): from 15 s (192 k-points, light settings) to 37 s (192 k-points, spin-polarised, light settings) on 4 vCPUs (Intel Xeon), summing to 1.7 min.", "Our DFT code, r²SCAN single point (11 atoms, 480 k-points): 20 s on 16 vCPUs (Intel Xeon).", "Our DFT code, r²SCAN relaxation, 2 runs (11 atoms): 13 s (192 k-points, 6 steps) and 24 s (480 k-points, 5 steps) on 16 vCPUs (Intel Xeon).", "Our DFT code, r²SCAN single point with band energies (11 atoms, 225 k-points, bands at 205 k-points): 24 s on 16 vCPUs (Intel Xeon).", "Our DFT code, r²SCAN single point with density of states (11 atoms, 96 k-points, 768-point k-mesh for the density of states): 19 s on 16 vCPUs (Intel Xeon).", "Our DFT code, r²SCAN+SOC single point with density of states (11 atoms, 96 k-points, 768-point k-mesh for the density of states): 42 s on 16 vCPUs (Intel Xeon).", "Together these used 46 vCPU-minutes."]}}